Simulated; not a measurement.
{"formula": "CaWO4", "space_group": "I4_1/a", "property": "electric field gradients and quadrupole couplings", "method": {"name": "r²SCAN", "program": "dft", "known_error": "In our tests on 74 crystals, 83 quadrupole couplings of various elements lay typically 10% from the measured ones, and within 25% four times in five, though small ones can be far off."}, "notes": ["The gradients are for atoms at rest. Vzz is the tensor's principal value of largest size. A coupling is the size of eQVzz/h, for the isotope's tabulated quadrupole moment Q (Stone, IAEA, INDC(NDS)-0833, 2021).", "Spin–orbit coupling is left out, which can move the gradients at and beside W. In our tests it moved some heavy elements' by next to nothing, and Bi's in Bi₂Se₃ by over half.", "We haven't compared a gradient at W with measurement, so the known error doesn't cover it.", "The remaining notes are on the crystal's structure and ground state.", "In a wide-gap oxide of Ti, V, Nb, Ta, Mo or W, the gap in r²SCAN is typically 0 to 15% below the measured edge of absorption, by our tests."], "values": {"sites": {"Ca": {"Vzz_1e21_V_per_m2": -1.23, "asymmetry": 0.0, "isotope": "43Ca", "quadrupole_coupling_size_MHz": 1.22, "highest_NQR_line_MHz": 0.261}, "W": {"Vzz_1e21_V_per_m2": 15.7, "asymmetry": 0.0}, "O": {"Vzz_1e21_V_per_m2": 2.42, "asymmetry": 0.46, "Vzz_axis": "towards a neighbouring W", "isotope": "17O", "quadrupole_coupling_size_MHz": 1.5, "highest_NQR_line_MHz": 0.432}}}, "structure": {"origin_choice": 2, "cell": {"a": 5.241, "c": 11.345}, "sites": [["Ca", "4a", 0, 0.25, 0.125], ["W", "4b", 0, 0.25, 0.625], ["O", "16f", 0.1539, 0.0086, 0.7109]], "relaxed_in": "r²SCAN", "starting_structure": "a measured one from the Crystallography Open Database"}, "ground_state": {"method": "r²SCAN", "program": "dft", "energy_above_hull_meV_per_atom": 0, "magnetic_order": "none"}, "notes_on_the_results": {"notes": ["By Löwdin's projections, O's p orbital along the axis of Vzz holds 1.56 electrons, and the two across it 1.67 each on average. These counts move charge from anions to cations, so they compare only between sites with like neighbours, and to about 0.03 electron. So small an imbalance says little about the gradient.", "The remaining notes are on the crystal's structure and ground state.", "An estimate puts this formula's other structure higher. It rests on a stored DFT result in the DFT code's r²SCAN+rVV10, shifted by a fit to the scale of the DFT code's r²SCAN. Only the shift depends on a structure that a learned potential relaxed."]}, "run_times": {"this_property": ["r²SCAN single point with electric field gradients (12 atoms, 245 k-points): 4 s on 4 vCPUs (AMD EPYC).", "r²SCAN single point (12 atoms, 245 k-points): 5 s on 4 vCPUs (AMD EPYC).", "Together these used 36 vCPU-seconds."]}}